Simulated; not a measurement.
{"formula": "HgZn3Se4", "space_group": "Pmn2_1", "property": "surface energy and band edges", "of": {"face": "(1 1 0)", "termination": "Se, with Zn at 0.08 Å and Se at 0.44 Å beneath it as cut"}, "method": {"name": "r²SCAN+rVV10 on a slab, with HSE06 for the band edges that are marked so", "program": "dft", "known_error": "In our tests on ten faces, ionisation energies were on average 0.4 eV off in HSE06 and 0.8 in r²SCAN, and up to 1.1 and 1.7 too low (MgO), and seven faces' affinities 0.3 and 0.4 eV off on average, and up to 0.9 and 1.2; the surface energy is untested."}, "notes": ["The cut breaks 8.3 Zn–Se (2.43 to 2.45 Å) bonds per nm², for the two new faces together.", "The slab is bare and stoichiometric. A learned potential (PET-OMat) chose its cut and starting positions, from which r²SCAN+rVV10 relaxed it, with its middle held. A reconstruction may have been missed.", "The values leave out spin–orbit coupling.", "The remaining notes are on the crystal's structure and ground state.", "Without spin–orbit coupling, a narrow gap in r²SCAN+rVV10 of a compound of Sb, Te, Hg or Tl can be too wide as well as too narrow."], "values": {"surface_energy_J_per_m2": 0.48, "ionisation_energy_eV": 5.75, "electron_affinity_eV": 4.63, "ionisation_energy_hse06_eV": 6.06, "electron_affinity_hse06_eV": 4.37, "gap_at_face_eV": 1.12, "tensile_surface_stress_averaged_over_directions_N_per_m": 0.3, "outer_atoms_move_out_from_slab_middle_A": {"Se": 0.11}}, "structure": {"cell": {"a": 8.127, "b": 7.031, "c": 6.69}, "sites": [["Hg", "2a", 0, 0.1651, 0], ["Zn", "2a", 0, 0.8261, 0.4948], ["Zn", "4b", 0.2495, 0.3357, 0.4927], ["Se", "2a", 0, 0.161, 0.3953], ["Se", "2a", 0, 0.8109, 0.86], ["Se", "4b", 0.2364, 0.6579, 0.3583]], "relaxed_in": "r²SCAN+rVV10", "starting_structure": "a calculated one from the Alexandria database", "slab": {"atoms": 48, "thickness_A": 16.0, "surface_cell": {"a": 6.69, "b": 10.75, "gamma": 90.0}}}, "ground_state": {"method": "r²SCAN+rVV10", "program": "dft", "energy_above_hull_meV_per_atom": 15, "magnetic_order": "none"}, "notes_on_the_results": {"notes": ["Another cut of this face gives 0.43 J/m²."]}, "run_times": {"this_property": ["The learned potential PET-OMat, first guess at the structure, which DFT may not use (16 atoms): 9 s on 4 vCPUs (AMD EPYC).", "The learned potential PET-OMat, screening and relaxations of candidate slabs, 4 runs (at most 128 atoms): from 66 s (1 face) to 4.5 min (13 faces) on 16 vCPUs, summing to 8.7 min.", "r²SCAN+rVV10 relaxation in a fixed cell, 10 runs (cell with vacuum): from 23 s (32 atoms, 6 k-points, 5 steps) to 47 s (48 atoms, 9 k-points, 4 steps) on 16 vCPUs, summing to 5.4 min.", "r²SCAN+rVV10 single point, 6 runs (32 atoms, cell with vacuum): from 41 s (9 k-points) to 48 s (4 k-points) on 4 vCPUs (AMD EPYC), summing to 4.4 min.", "r²SCAN+rVV10 single point, 10 runs (cell with vacuum): from 9 s (32 atoms, 6 k-points) to 34 s (48 atoms, 9 k-points) on 16 vCPUs (AMD EPYC), summing to 3.7 min.", "r²SCAN+rVV10 single point, 3 runs (16 atoms): from 14 s (30 k-points) to 23 s (36 k-points) on 4 vCPUs (Intel Xeon), summing to 58 s.", "r²SCAN+rVV10 single point with band energies, 5 runs (48 atoms, cell with vacuum): from 53 s (9 k-points, bands at 16 k-points) to 95 s (9 k-points, bands at 20 k-points) on 16 vCPUs (AMD EPYC), summing to 5.6 min.", "r²SCAN+rVV10 single point with band energies, 2 runs (16 atoms, bands at 1 k-point): 25 s (54 k-points) and 30 s (3×3×3 k-mesh) on 4 vCPUs (AMD EPYC).", "HSE06 single point (16 atoms, 54 k-points): 43 s on 16 vCPUs (AMD EPYC).", "HSE06 single point, 5 runs (32 atoms, 4 k-points, cell with vacuum): 32 to 71 s each on 16 vCPUs (AMD EPYC), summing to 4.3 min.", "Together these used 8.0 vCPU-hours.", "These runs were for 5 cuts of its faces together."]}}